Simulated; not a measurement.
{"formula": "Pd4CuAl5", "space_group": "P4/mmm", "property": "relaxed structure and formation energy", "method": {"name": "r²SCAN", "program": "dft", "known_error": "On alloys and other crystals with few anions or none in our tests, it missed measured formation enthalpies by 0.05 eV per atom and volumes by 1.5% on average. Its competing phases and elements may have used any of our builds. Put on one zero, their energies agreed within 0.13 meV per atom in nine of ten, but about one magnetic run in fifty ended in another state."}, "notes": ["A learned potential took the relaxation's first steps, and DFT finished it. No distortion of lower symmetry was looked for, except any that an order of spins or orbitals brings, so the crystal may be unstable against one.", "The hull is built from a list of measured and predicted phases of these elements, in the same method. Most of those were relaxed by a learned potential and then loosely by DFT, which in a few left the potential's cell as it was.", "In our tests the cohesive energies of 22 transition metals missed by 0.4 eV per atom on average, and a compound carries its elements' errors in proportion.", "The states at the Fermi level are averaged over about 0.1 eV.", "A label such as Pd1 counts that element's sites, in the structure's order.", "The formation energy is relative to fcc Pd (ferromagnetic in r²SCAN, unlike the real metal; the moments lower that metal by about 10 meV per Pd atom), fcc Cu and fcc Al.", "Our list of phases has no other structure of this formula, so none was compared."], "structure": {"cell": {"a": 3.044, "c": 15.068}, "sites": [["Pd", "2g", 0, 0, 0.194], ["Pd", "2g", 0, 0, 0.3972], ["Cu", "1a", 0, 0, 0], ["Al", "1d", 0.5, 0.5, 0.5], ["Al", "2h", 0.5, 0.5, 0.0955], ["Al", "2h", 0.5, 0.5, 0.2973]], "relaxed_in": "r²SCAN", "before_relaxation": {"source": "a calculated one from the Alexandria database", "space_group": "P4/mmm", "cell": {"a": 3.103, "c": 14.921}, "sites": [["Pd", "2g", 0, 0, 0.1941], ["Pd", "2g", 0, 0, 0.398], ["Cu", "1a", 0, 0, 0], ["Al", "1d", 0.5, 0.5, 0.5], ["Al", "2h", 0.5, 0.5, 0.0965], ["Al", "2h", 0.5, 0.5, 0.2985]]}}, "values": {"formation_energy_eV_per_atom": -0.764, "energy_above_hull_meV_per_atom": 28, "cohesive_energy_eV_per_atom": 4.59, "band_gap_eV": 0.0, "states_at_fermi_level_per_eV_per_atom": 0.25, "unenhanced_sommerfeld_coefficient_mJ_per_K2_per_mol_of_atoms": 0.6, "density_g_per_cm3": 7.42, "volume_Å3_per_atom": 13.96, "magnetic_order": "none", "dimensions_of_bonding": 3, "is_polar": false, "nearest_neighbours_Å": {"Cu–Al": 2.59, "Pd–Al": 2.61}, "neighbours": {"Pd1": "8 Al (4 at 2.61 and 4 at 2.66 Å), 1 Cu at 2.92 Å and 5 Pd (4 at 3.04 and 1 at 3.06 Å)", "Pd2": "8 Al (4 at 2.63 and 4 at 2.65 Å) and 6 Pd (4 at 3.04, 1 at 3.06 and 1 at 3.10 Å)", "Cu": "8 Al at 2.59 Å, 2 Pd at 2.92 Å and 4 Cu at 3.04 Å", "Al1": "8 Pd at 2.65 Å and 6 Al (4 at 3.04 and 2 at 3.05 Å)", "Al2": "4 Cu at 2.59 Å, 4 Pd at 2.61 Å and 6 Al (1 at 2.88 and 5 at 3.04 Å)", "Al3": "8 Pd (4 at 2.63 and 4 at 2.66 Å) and 6 Al (5 at 3.04 and 1 at 3.05 Å)"}, "lowest_mixture_of_other_formulas": [{"formula": "Pd3CuAl4", "space_group": "R3", "share_of_atoms": 0.8, "formation_energy_eV_per_atom": -0.758, "structure_is_by_analogy": true}, {"formula": "PdAl", "space_group": "P2_13", "share_of_atoms": 0.2, "formation_energy_eV_per_atom": -0.926, "structure_is_from": "the Materials Project"}], "energy_above_that_mixture_meV_per_atom": 28}, "notes_on_the_results": {"notes": ["The relaxed crystal is itself among the listed phases, one from Alexandria.", "No lower state came from starting with parallel spins."]}, "run_times": {"relaxation_and_ground_state": ["The learned potential PET-MAD, first guess at the structure, which DFT may not use (10 atoms): 9 s on 4 vCPUs (Intel Xeon).", "r²SCAN single point, 5 runs (10 atoms): from 10 s (64 k-points, spin-polarised) to 17 s (676 k-points) on 4 vCPUs (AMD EPYC), summing to 62 s.", "r²SCAN relaxation (10 atoms, 288 k-points, 7 steps): 23 s on 4 vCPUs (AMD EPYC).", "r²SCAN relaxation (10 atoms, 676 k-points, 6 steps): 15 s on 16 vCPUs (AMD EPYC).", "r²SCAN single point with band energies (10 atoms, 324 k-points, bands at 162 k-points): 8 s on 16 vCPUs (AMD EPYC).", "Together these used 12 vCPU-minutes."]}}